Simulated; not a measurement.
{"material": "amorphous SiO₂/largely crystalline HfO₂ with an oxide layer of 75% Ag and 25% Ti", "family": "dipole layers between amorphous silica and largely crystalline hafnia", "design": {"dopant": "Ag", "codopant": "Ti", "share": 25}, "added_cations_1e14_per_cm2": {"Ag": 5.44, "Ti": 1.81}, "method": "Learned potentials made this structure. NEP89 quenched the two films, and PET-MAD relaxed them, and then, with every mass set to 25 u, melted the middle of the stack at 5000 K, held it at 3200 K for 4.5 ps, cooled it to 1400 K in 9 ps and then to 100 K, and relaxed it. r²SCAN at 500 eV (PAW, Γ point, dipole correction) then relaxed it for up to 12 steps, towards 0.12 eV/Å. Atoms tagged 0 stayed where the potentials put them, and those tagged 2 moved as one body. The undoped stacks' and crystalline oxides' values were calculated beforehand in the DFT code, with the same PAW files. A threshold shift is the vacuum step of a blank, which is the same stack with a layer of HfO₂, less this stack's.", "check_against_measurements": "This method missed its check: for six elements, differences between mean shifts were 0.32 V off, where 0.25 was allowed and predicting no change gives 0.44. That supports a large change's direction, and not its size. The other quantities are unchecked. No measured shift was compared for Ag. Measured with Ti alone, in other stacks: about +0.25 V for 1 nm of its oxide (Maeng et al., Applied Physics Letters 96, 082905, 2010).", "limits": "There is no silicon channel, gate metal or fixed charge, and the layer was put at the interface by hand. The potentials have no explicit long-range electrostatics. PET-MAD's energies favour large dipoles more than r²SCAN's do, so it probably exaggerates differences between layers. The slab's free faces can set its gap. The melt's height is fixed by an assumed volume for each oxide, which the added thickness mostly repeats.", "note": "This is one small glass. Its step scatters from glass to glass by 0.6 to 1.2 V, depending on the layer, so only the mean of many is a prediction. A state's shares are as the DFT code divides it among the atoms, and another division would give other shares.", "zero_of_the_shifts": "The blank only adds HfO₂ to HfO₂, which should shift nothing, yet its vacuum step lies 0.26 ± 0.05 V from that of the stack with no layer, for an unknown cause. So the zero of these shifts is unsure by about that much, and those from the blank were mostly more negative than the measured ones.", "threshold_shift_of_all_cells_V": {"mean": -0.882, "standard_error": 0.079, "cells": 122, "mean_from_the_stack_with_no_layer": -0.603}, "r2SCAN": {"vacuum_step_hafnia_less_silica_eV": 0.675, "slab_gap_eV": 1.038, "highest_filled_state_shares": {"O": 0.36, "Si": 0.02, "Hf": 0.01, "Ti": 0.01, "Ag": 0.61}, "lowest_empty_state_shares": {"O": 0.44, "Si": 0.08, "Hf": 0.0, "Ti": 0.01, "Ag": 0.47}, "threshold_shift_V": -1.941, "largest_force_left_eV_per_angstrom": 0.101, "dopants": {"Ag": {"effective_coordination_number": 2.68, "oxygen_bond_angstrom": 2.259, "share_of_its_oxygens_on_Si": 0.85, "share_of_its_oxygens_on_Hf": 0.38}, "Ti": {"effective_coordination_number": 3.63, "oxygen_bond_angstrom": 1.817, "share_of_its_oxygens_on_Si": 0.62, "share_of_its_oxygens_on_Hf": 0.25}}, "Si_O_Si_bridges": 40, "oxygens_on_one_Si": 16, "O_O_bonds": 0}, "structure_from_the_learned_potentials": {"cell_angstrom": [10.5, 10.5, 29.0], "elements": "O O Si O O O O O O Si Si O Si Si Si O O O Si O O O Si O O O Si Si O O Si O O O Si O Si O O Si O O O O O Si O Si O Si Si O O Si Si Si O O O O O Si O O O O Si Si O O O O Hf O O Hf Hf O O Hf O O O Hf O O O O O O O O O Hf O O O Hf Hf O O Hf O Hf O O Hf O Hf O Hf O O O Hf O Hf Hf O O O O O Hf Hf O Hf Hf Hf Hf O O O O O O Hf O O O O Hf O O Ti O Ag Ag Ag O Ag O O O Ag Ag O Ti O", "tags": "011110111000001011111011111000010110111000100010011000110110111011010101211221211111222112112222112221111222212121111222221121121111112211222222111111111111111", "positions_angstrom": [[4.499, 5.243, 8.305], [2.268, 2.661, 9.598], [8.082, 3.535, 12.38], [4.476, 1.103, 15.212], [9.443, 8.542, 15.272], [5.368, 9.921, 8.135], [8.351, 4.697, 11.254], [2.282, 2.46, 16.236], [3.67, 4.545, 10.758], [0.792, 3.009, 8.956], [7.914, 2.068, 6.681], [8.447, 5.785, 8.815], [2.76, 0.124, 5.941], [0.438, 2.083, 6.171], [7.638, 5.805, 10.34], [2.792, 8.955, 5.528], [0.214, 9.303, 10.296], [0.839, 0.793, 11.772], [0.396, 7.935, 15.877], [1.043, 6.691, 15.12], [4.309, 2.382, 17.61], [0.823, 3.657, 5.786], [9.387, 9.615, 13.962], [6.081, 0.935, 10.157], [6.378, 9.721, 15.289], [9.524, 2.75, 12.548], [2.983, 3.11, 10.986], [3.788, 9.513, 8.329], [1.086, 4.467, 8.237], [6.609, 2.054, 5.676], [2.963, 7.455, 6.358], [2.35, 8.805, 11.854], [4.731, 3.863, 6.051], [6.869, 2.648, 11.794], [4.475, 5.637, 9.898], [4.02, 1.155, 5.522], [3.724, 8.528, 11.015], [9.385, 0.6, 14.514], [4.119, 9.272, 13.919], [8.201, 5.135, 7.358], [9.337, 1.757, 5.928], [6.716, 5.608, 6.789], [1.674, 3.209, 11.995], [8.079, 3.522, 7.385], [2.84, 0.066, 7.56], [6.01, 0.874, 8.551], [6.06, 5.539, 10.24], [5.057, 2.26, 6.209], [9.622, 5.495, 6.587], [0.325, 2.323, 11.689], [5.686, 1.552, 11.66], [3.342, 8.028, 7.835], [1.396, 0.926, 5.481], [5.08, 5.308, 6.776], [0.928, 9.63, 11.718], [7.486, 4.486, 15.375], [7.493, 1.018, 7.872], [0.179, 9.17, 13.072], [7.852, 7.289, 10.914], [1.676, 6.366, 6.375], [5.254, 8.727, 11.493], [5.159, 10.35, 14.346], [10.248, 2.7, 10.136], [4.261, 6.503, 5.978], [3.478, 9.655, 9.871], [7.796, 6.079, 15.461], [0.707, 5.04, 6.725], [3.562, 1.493, 16.458], [0.707, 1.94, 7.753], [4.164, 2.128, 11.498], [5.08, 1.998, 7.822], [5.762, 0.61, 12.964], [9.033, 4.767, 21.98], [5.399, 10.263, 19.656], [7.294, 2.54, 17.885], [3.782, 2.18, 23.086], [7.282, 2.181, 23.088], [9.017, 2.287, 19.686], [5.531, 6.129, 23.461], [1.961, 9.129, 18.063], [3.727, 8.124, 18.028], [5.377, 7.457, 16.261], [9.07, 7.604, 19.623], [8.992, 9.112, 18.261], [0.278, 8.903, 21.704], [9.034, 3.325, 23.51], [3.781, 8.903, 21.701], [2.162, 2.361, 19.424], [7.311, 10.303, 17.928], [3.786, 6.181, 21.502], [3.724, 4.995, 17.89], [1.539, 9.078, 16.049], [7.276, 8.902, 21.703], [9.026, 10.015, 21.987], [7.28, 6.183, 21.502], [9.027, 0.881, 23.46], [2.008, 5.052, 19.822], [0.269, 6.368, 19.363], [5.529, 10.019, 21.99], [7.286, 3.652, 21.694], [2.031, 3.322, 23.504], [0.294, 1.232, 19.403], [5.537, 2.385, 19.712], [5.668, 3.894, 18.035], [9.098, 5.03, 19.852], [0.282, 6.183, 21.501], [5.534, 4.769, 21.979], [5.53, 0.884, 23.467], [0.278, 7.426, 23.09], [0.214, 2.569, 17.864], [3.78, 7.427, 23.09], [3.362, 0.196, 17.504], [9.026, 8.571, 23.515], [5.524, 5.109, 19.803], [9.026, 3.712, 18.167], [1.877, 7.569, 19.46], [7.342, 6.443, 19.398], [0.28, 2.18, 23.084], [2.029, 6.127, 23.457], [3.784, 3.651, 21.692], [2.03, 0.88, 23.457], [0.278, 0.932, 21.501], [0.047, 7.732, 17.522], [7.236, 1.21, 19.417], [7.276, 7.427, 23.091], [0.34, 5.034, 17.847], [1.966, 3.791, 18.023], [2.029, 10.014, 21.985], [5.653, 8.849, 17.901], [3.749, 6.452, 19.33], [5.643, 7.567, 19.446], [7.389, 5.08, 18.004], [2.089, 10.331, 19.814], [8.982, 10.288, 19.906], [3.788, 0.932, 21.503], [2.03, 8.57, 23.513], [3.892, 1.202, 19.416], [7.46, 7.846, 17.605], [7.277, 0.933, 21.504], [0.282, 3.652, 21.69], [5.527, 8.574, 23.519], [2.034, 4.766, 21.979], [9.03, 6.129, 23.459], [5.532, 3.327, 23.505], [6.855, 7.643, 15.418], [8.109, 9.327, 12.983], [9.298, 0.12, 9.312], [10.468, 4.871, 15.205], [3.041, 7.639, 14.666], [0.16, 10.311, 17.992], [0.524, 1.562, 15.393], [3.769, 7.025, 10.335], [8.792, 3.72, 16.047], [7.607, 4.117, 13.775], [7.66, 1.289, 15.838], [9.927, 7.509, 9.499], [6.427, 7.258, 13.589], [6.858, 8.236, 12.24], [6.074, 4.039, 16.003]]}, "structure_after_r2SCAN": {"cell_angstrom": [10.5, 10.5, 29.0], "elements": "O O Si O O O O O O Si Si O Si Si Si O O O Si O O O Si O O O Si Si O O Si O O O Si O Si O O Si O O O O O Si O Si O Si Si O O Si Si Si O O O O O Si O O O O Si Si O O O O Hf O O Hf Hf O O Hf O O O Hf O O O O O O O O O Hf O O O Hf Hf O O Hf O Hf O O Hf O Hf O Hf O O O Hf O Hf Hf O O O O O Hf Hf O Hf Hf Hf Hf O O O O O O Hf O O O O Hf O O Ti O Ag Ag Ag O Ag O O O Ag Ag O Ti O", "tags": "011110111000001011111011111000010110111000100010011000110110111011010101211221211111222112112222112221111222212121111222221121121111112211222222111111111111111", "positions_angstrom": [[4.499, 5.243, 8.305], [2.272, 2.666, 9.587], [8.079, 3.589, 12.322], [4.42, 1.168, 15.061], [9.377, 8.655, 15.192], [5.368, 9.921, 8.135], [8.378, 4.768, 11.226], [2.267, 2.593, 16.081], [3.647, 4.581, 10.734], [0.792, 3.009, 8.956], [7.914, 2.068, 6.681], [8.447, 5.785, 8.815], [2.76, 0.124, 5.941], [0.438, 2.083, 6.171], [7.632, 5.854, 10.32], [2.792, 8.955, 5.528], [0.208, 9.358, 10.26], [0.829, 0.834, 11.746], [0.343, 8.002, 15.741], [0.92, 6.757, 14.938], [4.31, 2.448, 17.447], [0.823, 3.657, 5.786], [9.349, 9.705, 13.883], [6.09, 0.932, 10.14], [6.33, 9.771, 15.202], [9.524, 2.825, 12.526], [2.988, 3.136, 10.97], [3.788, 9.513, 8.329], [1.086, 4.467, 8.237], [6.609, 2.054, 5.676], [2.963, 7.455, 6.358], [2.313, 8.823, 11.812], [4.731, 3.863, 6.051], [6.912, 2.684, 11.671], [4.472, 5.666, 9.895], [4.02, 1.155, 5.522], [3.708, 8.563, 11.014], [9.365, 0.706, 14.379], [4.101, 9.318, 13.791], [8.201, 5.135, 7.358], [9.337, 1.757, 5.928], [6.716, 5.608, 6.789], [1.683, 3.237, 11.976], [8.079, 3.522, 7.385], [2.84, 0.066, 7.56], [6.01, 0.874, 8.551], [6.058, 5.563, 10.23], [5.057, 2.26, 6.209], [9.622, 5.495, 6.587], [0.325, 2.364, 11.692], [5.713, 1.6, 11.62], [3.342, 8.028, 7.835], [1.396, 0.926, 5.481], [5.08, 5.308, 6.776], [0.913, 9.672, 11.689], [7.42, 4.573, 15.263], [7.493, 1.018, 7.872], [0.137, 9.207, 13.016], [7.843, 7.361, 10.821], [1.676, 6.366, 6.375], [5.244, 8.8, 11.415], [5.123, 10.396, 14.254], [10.246, 2.715, 10.129], [4.261, 6.503, 5.978], [3.446, 9.68, 9.855], [7.782, 6.153, 15.331], [0.707, 5.04, 6.725], [3.521, 1.595, 16.308], [0.707, 1.94, 7.753], [4.193, 2.174, 11.447], [5.08, 1.998, 7.822], [5.793, 0.664, 12.908], [8.974, 4.894, 21.812], [5.333, 10.375, 19.483], [7.231, 2.646, 17.734], [3.723, 2.308, 22.917], [7.223, 2.308, 22.919], [8.964, 2.402, 19.524], [5.472, 6.257, 23.292], [1.912, 9.228, 17.908], [3.677, 8.224, 17.873], [5.334, 7.485, 16.142], [9.009, 7.725, 19.464], [8.938, 9.22, 18.099], [0.219, 9.031, 21.536], [8.975, 3.452, 23.341], [3.722, 9.03, 21.533], [2.117, 2.479, 19.252], [7.25, 10.402, 17.784], [3.726, 6.308, 21.334], [3.665, 5.091, 17.733], [1.494, 9.132, 15.897], [7.217, 9.029, 21.534], [8.967, 10.143, 21.819], [7.22, 6.31, 21.334], [8.968, 1.008, 23.292], [1.948, 5.171, 19.648], [0.206, 6.481, 19.197], [5.47, 10.146, 21.822], [7.227, 3.78, 21.526], [1.972, 3.45, 23.335], [0.245, 1.329, 19.233], [5.478, 2.505, 19.579], [5.604, 4.003, 17.888], [9.043, 5.152, 19.683], [0.223, 6.311, 21.332], [5.475, 4.896, 21.81], [5.471, 1.012, 23.298], [0.219, 7.553, 22.922], [0.164, 2.663, 17.702], [3.721, 7.554, 22.922], [3.285, 0.301, 17.342], [8.967, 8.698, 23.346], [5.462, 5.234, 19.632], [8.973, 3.811, 18.021], [1.816, 7.682, 19.3], [7.291, 6.555, 19.234], [0.221, 2.307, 22.916], [1.97, 6.254, 23.288], [3.725, 3.778, 21.524], [1.971, 1.008, 23.289], [0.219, 1.06, 21.333], [-0.012, 7.81, 17.377], [7.178, 1.327, 19.258], [7.217, 7.554, 22.923], [0.276, 5.137, 17.682], [1.899, 3.912, 17.864], [1.97, 10.142, 21.817], [5.588, 8.96, 17.77], [3.691, 6.558, 19.168], [5.595, 7.682, 19.291], [7.337, 5.185, 17.849], [2.025, 10.449, 19.644], [8.935, 10.411, 19.732], [3.728, 1.06, 21.335], [1.97, 8.697, 23.345], [3.836, 1.324, 19.259], [7.406, 7.953, 17.437], [7.218, 1.06, 21.336], [0.223, 3.78, 21.522], [5.468, 8.701, 23.351], [1.974, 4.894, 21.81], [8.971, 6.256, 23.29], [5.473, 3.454, 23.337], [6.819, 7.712, 15.346], [8.092, 9.43, 12.884], [9.234, 0.166, 9.389], [10.393, 4.91, 15.04], [3.029, 7.637, 14.539], [0.107, 10.405, 17.821], [0.486, 1.71, 15.255], [3.773, 7.06, 10.316], [8.717, 3.779, 15.909], [7.514, 4.176, 13.671], [7.639, 1.361, 15.724], [9.938, 7.528, 9.544], [6.43, 7.317, 13.471], [6.852, 8.321, 12.163], [5.992, 4.156, 15.863]]}, "run_times": ["melt and quench of 2 cells with the learned potential PET-MAD, 64 runs (159 atoms): 2,038 to 5,096 s each on 4 vCPUs (AMD EPYC, Intel Xeon).", "r²SCAN relaxation, 122 runs (159 atoms): 91 to 1,051 s each on 16 vCPUs (AMD EPYC, Intel Xeon).", "HSE06 single point, 4 runs (159 atoms): 439 to 852 s each on 16 vCPUs (AMD EPYC, Intel Xeon)."]}